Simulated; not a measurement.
{"formula": "AgMn4O8", "space_group": "I4/m", "property": "band gap", "method": {"name": "HSE06, without phonons or spin–orbit coupling", "program": "dft", "known_error": "In our tests HSE06 and r²SCAN disagreed on which magnets are half-metals, as on Co₂MnSi and Co₂FeSi, and we have no test of one spin's gap against measurement."}, "notes": ["HSE06 exaggerates a metal's splitting of the spins, and can make a half-metal of one that really has no such gap, or no moments.", "The calculation keeps the crystal's symmetry, so it could miss a gap that needs orbitals or charges to order, or atoms to pair.", "The remaining notes are on the crystal's structure and ground state.", "r²SCAN+U can choose the wrong magnetic order, or give one to a crystal that really has none."], "caution": "The crystal's structure or ground state is in some doubt; see the notes after the results.", "structure": {"cell": {"a": 9.719, "c": 2.928}, "sites": [["Ag", "2a", 0, 0, 0], ["Mn", "8h", 0.1681, 0.3514, 0], ["O", "8h", 0.1519, 0.802, 0], ["O", "8h", 0.1635, 0.5449, 0]], "relaxed_in": "r²SCAN+U (U = 1.7 eV on Mn)", "starting_structure": "a calculated one from the Open Quantum Materials Database"}, "values": {"band_gap_eV": 0.0, "gap_of_one_spin_eV": 3.29, "sizes_of_the_largest_moments_within_atomic_spheres_μB": {"Mn": 2.92}}, "ground_state": {"method": "r²SCAN+U", "program": "dft", "energy_above_hull_meV_per_atom": 0, "band_gap_eV": 0.0, "magnetic_order": "ferromagnetic"}, "notes_on_the_results": {"notes": ["It is a half-metal in HSE06: the minority spin has a gap of 3.29 eV, with the Fermi level about 1.8 eV above the gap's lower edge.", "In r²SCAN+U it is a half-metal too.", "The remaining notes are on the crystal's structure and ground state.", "The crystal comes out as a metal with its U, which suits insulators: a U favours moments, and an order of charges or orbitals that would open a gap can be missed."]}, "run_times": {"this_property": ["HSE06 single point with band energies, 2 runs (13 atoms, 135 k-points, bands at 12 k-points, spin-polarised): 8.5 to 10 min each on 16 vCPUs (AMD EPYC).", "PBEsol+U single point, 6 runs (13 atoms, 24 k-points, spin-polarised): 5 to 13 s each on 4 vCPUs, summing to 54 s.", "PBEsol+U search for the lowest filling of the orbitals (13 atoms, 24 k-points, spin-polarised, light settings): 8 s on 4 vCPUs (Intel Xeon Platinum 8488C).", "Together these used 5.1 vCPU-hours."]}}